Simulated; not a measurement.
{"formula": "Sr3Al2O5Cl2", "space_group": "P2_12_12_1", "property": "electric field gradients and quadrupole couplings", "method": {"name": "r²SCAN", "program": "dft", "known_error": "In our tests on 74 crystals, 83 quadrupole couplings of various elements lay typically 10% from the measured ones, and within 25% four times in five, though small ones can be far off."}, "notes": ["The gradients are for atoms at rest. Vzz is the tensor's principal value of largest size. A coupling is the size of eQVzz/h, for the isotope's tabulated quadrupole moment Q (Stone, IAEA, INDC(NDS)-0833, 2021). A site's number counts its element's sites in the structure's order.", "The remaining notes are on the crystal's structure and ground state.", "The gap in r²SCAN is typically 20 to 30% too narrow, by our tests."], "caution": "Some of these results are doubtful; see the notes after them.", "values": {"sites": {"Sr1": {"Vzz_1e21_V_per_m2": 10.7, "asymmetry": 0.83, "isotope": "87Sr", "quadrupole_coupling_size_MHz": 78.8, "highest_NQR_line_MHz": 12.4}, "Sr2": {"Vzz_1e21_V_per_m2": 10.6, "asymmetry": 0.85, "isotope": "87Sr", "quadrupole_coupling_size_MHz": 78.5, "highest_NQR_line_MHz": 12.3}, "Sr3": {"Vzz_1e21_V_per_m2": 10.7, "asymmetry": 0.87, "isotope": "87Sr", "quadrupole_coupling_size_MHz": 79.1, "highest_NQR_line_MHz": 12.3}, "Al1": {"Vzz_1e21_V_per_m2": -0.98, "asymmetry": 0.77, "isotope": "27Al", "quadrupole_coupling_size_MHz": 3.49, "highest_NQR_line_MHz": 0.958}, "Al2": {"Vzz_1e21_V_per_m2": -0.88, "asymmetry": 0.76, "isotope": "27Al", "quadrupole_coupling_size_MHz": 3.13, "highest_NQR_line_MHz": 0.861}, "O1": {"Vzz_1e21_V_per_m2": -0.29, "asymmetry": 0.54, "isotope": "17O", "quadrupole_coupling_size_MHz": 0.177, "highest_NQR_line_MHz": 0.05}, "O2": {"Vzz_1e21_V_per_m2": -0.24, "asymmetry": 0.32, "isotope": "17O", "quadrupole_coupling_size_MHz": 0.146, "highest_NQR_line_MHz": 0.043}, "O3": {"Vzz_1e21_V_per_m2": 3.53, "asymmetry": 0.05, "isotope": "17O", "quadrupole_coupling_size_MHz": 2.19, "highest_NQR_line_MHz": 0.656}, "O4": {"Vzz_1e21_V_per_m2": 3.47, "asymmetry": 0.22, "isotope": "17O", "quadrupole_coupling_size_MHz": 2.15, "highest_NQR_line_MHz": 0.638}, "O5": {"Vzz_1e21_V_per_m2": 3.52, "asymmetry": 0.16, "isotope": "17O", "quadrupole_coupling_size_MHz": 2.18, "highest_NQR_line_MHz": 0.65}, "Cl1": {"Vzz_1e21_V_per_m2": -3.91, "asymmetry": 0.07, "Vzz_axis": "towards a neighbouring O", "isotope": "35Cl", "quadrupole_coupling_size_MHz": 7.73, "highest_NQR_line_MHz": 3.87}, "Cl2": {"Vzz_1e21_V_per_m2": -4.11, "asymmetry": 0.04, "Vzz_axis": "towards a neighbouring O", "isotope": "35Cl", "quadrupole_coupling_size_MHz": 8.13, "highest_NQR_line_MHz": 4.07}}}, "structure": {"cell": {"a": 9.423, "b": 9.415, "c": 9.426}, "sites": [["Sr", "4a", -0.0027, 0.2377, 0.4111], ["Sr", "4a", 0.0889, 0.9815, 0.7481], ["Sr", "4a", 0.2369, 0.5888, 0.4888], ["Al", "4a", 0.0984, 0.0929, 0.1004], ["Al", "4a", 0.0956, 0.8988, 0.4064], ["O", "4a", 0.0016, 0.9797, 0.9925], ["O", "4a", 0.0196, 0.4972, 0.9894], ["O", "4a", 0.0161, 0.7361, 0.3569], ["O", "4a", 0.1429, 1.0073, 0.2614], ["O", "4a", 0.2445, 0.8563, 0.5126], ["Cl", "4a", 0.1831, 0.2883, 0.6882], ["Cl", "4a", 0.2047, 0.6764, 0.8008]], "relaxed_in": "r²SCAN", "starting_structure": "a measured one from the Crystallography Open Database"}, "ground_state": {"method": "r²SCAN", "program": "dft", "energy_above_hull_meV_per_atom": 0, "magnetic_order": "none"}, "notes_on_the_results": {"notes": ["By Löwdin's projections, Cl1's p orbital along the axis of Vzz holds 1.83 electrons, and the two across it 1.81 each on average; Cl2's p orbital along the axis of Vzz holds 1.83 electrons, and the two across it 1.81 each on average. These counts move charge from anions to cations, so they compare only between sites with like neighbours, and to about 0.03 electron. In our tests an imbalance of under 0.2 electron followed the gradient poorly.", "Where the asymmetry is near 1, Vzz's sign and axis say little."]}, "run_times": {"this_property": ["r²SCAN single point with electric field gradients (48 atoms, 54 k-points): 36 s on 16 vCPUs (AMD EPYC).", "r²SCAN single point (48 atoms, 54 k-points): 42 s on 16 vCPUs (AMD EPYC).", "Together these used 21 vCPU-minutes."]}}